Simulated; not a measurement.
{"formula": "C12H19N5O2", "space_group": "P-1", "property": "spin–orbit splittings at the band edges", "method": {"name": "r²SCAN with spin–orbit coupling", "program": "dft", "known_error": "In our tests on 11 semiconductors with no atom heavier than tellurium, r²SCAN's split-off energies were typically 5% under the measured ones (in Carrier and Wei, arXiv:cond-mat/0403409), while its gaps are usually too narrow, and its spin splittings have had only one test against measurement (Sakano et al., arXiv:1205.3005)."}, "notes": ["The bands, and so the gap, were made self-consistent with spin–orbit coupling, with no atom moved.", "The crystal has an inversion, which with time reversal keeps every level twofold, so no band's spins are split.", "Coordinates of k are in the reciprocal axes of the conventional cell.", "The remaining notes are on the crystal's structure and ground state.", "In a crystal of molecules, the gap in r²SCAN+rVV10 was typically 35 to 45% narrower than by G₀W₀ in our tests."], "values": {"r²SCAN_gap_without_the_coupling_eV": 2.68, "r²SCAN_gap_with_the_coupling_eV": 2.68, "valence_top_at": "near k = (−0.42, 0.42, 0.08)", "conduction_bottom_at": "zone-boundary point k = (0.5, 0, −0.5)", "valence_spin_splitting_meV": 0, "valence_spin_splitting_coefficient_α_eV_Å": 0, "conduction_spin_splitting_meV": 0, "conduction_spin_splitting_coefficient_α_eV_Å": 0}, "structure": {"cell": {"a": 7.691, "b": 9.332, "c": 9.577, "alpha": 102.98, "beta": 110.28, "gamma": 102.93}, "sites": [["C", "2i", 0.0313, 0.3401, 0.0426], ["C", "2i", 0.0527, 0.2001, 0.0927], ["C", "2i", 0.0912, 0.9927, 0.7225], ["C", "2i", 0.0946, 0.1074, 0.3126], ["C", "2i", 0.102, 0.1433, 0.7017], ["C", "2i", 0.2497, 0.5104, 0.2937], ["C", "2i", 0.2604, 0.7975, 0.7343], ["C", "2i", 0.2649, 0.0676, 0.3906], ["C", "2i", 0.2864, 0.3768, 0.3511], ["C", "2i", 0.2869, 0.4123, 0.7641], ["C", "2i", 0.4411, 0.2375, 0.8786], ["C", "2i", 0.4495, 0.0755, 0.8262], ["H", "2i", 0.0002, 0.315, 0.9178], ["H", "2i", 0.0875, 0.8952, 0.9695], ["H", "2i", 0.0903, 0.6283, 0.9392], ["H", "2i", 0.1272, 0.5397, 0.3128], ["H", "2i", 0.1539, 0.7333, 0.6126], ["H", "2i", 0.1619, 0.1602, 0.059], ["H", "2i", 0.1901, 0.4154, 0.6514], ["H", "2i", 0.2259, 0.7353, 0.8101], ["H", "2i", 0.2368, 0.4604, 0.8531], ["H", "2i", 0.3186, 0.4062, 0.4763], ["H", "2i", 0.3491, 0.8958, 0.469], ["H", "2i", 0.3802, 0.6142, 0.3551], ["H", "2i", 0.4062, 0.8026, 0.7409], ["H", "2i", 0.4373, 0.4836, 0.7975], ["H", "2i", 0.4158, 0.3571, 0.3372], ["H", "2i", 0.4198, 0.2607, 0.9886], ["H", "2i", 0.4214, 0.6775, 0.0997], ["H", "2i", 0.4398, 0.9433, 0.0776], ["H", "2i", 0.4924, 0.0613, 0.7275], ["O", "2i", 0.2065, 0.4701, 0.1292], ["O", "2i", 0.4399, 0.1498, 0.4335], ["N", "2i", 0.0531, 0.8188, 0.3631], ["N", "2i", 0.112, 0.2386, 0.2626], ["N", "2i", 0.2291, 0.9284, 0.4165], ["N", "2i", 0.2606, 0.9581, 0.7805], ["N", "2i", 0.2834, 0.2539, 0.7521]], "relaxed_in": "r²SCAN+rVV10", "starting_structure": "a measured one from the Crystallography Open Database"}, "ground_state": {"method": "r²SCAN+rVV10", "program": "dft", "energy_above_hull_meV_per_atom": 214, "magnetic_order": "none"}, "notes_on_the_results": {"notes": ["Without the coupling, neither edge is a threefold level that lies clear of the other bands, so no split-off energy is given.", "The remaining notes are on the crystal's structure and ground state.", "Its volume ends 7% smaller than in the measured structure from which it began. The calculation leaves out thermal and zero-point expansion."]}, "run_times": {"this_property": ["r²SCAN single point, 2 runs (76 atoms): 10 s (18 k-points) and 15 s (80 k-points) on 16 vCPUs.", "r²SCAN single point with band energies, 3 runs (76 atoms, 18 k-points): from 13 s (bands at 15 k-points) to 24 s (bands at 75 k-points) on 16 vCPUs, summing to 60 s.", "r²SCAN+SOC single point with band energies (76 atoms, 18 k-points, with a search for the band edges over many further k-points): 31 s on 16 vCPUs (Intel Xeon).", "Together these used 31 vCPU-minutes."]}}